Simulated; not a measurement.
{"formula": "Mn2TiSe6", "space_group": "C2/m", "property": "relaxed structure and formation energy", "method": {"name": "r²SCAN+rVV10", "program": "dft", "known_error": "On layered crystals in our tests, it missed measured formation enthalpies by 0.08 eV per atom and volumes by 1.9% on average. Its competing phases and elements may have used any of our builds. Put on one zero, their energies agreed within 0.13 meV per atom in nine of ten, but about one magnetic run in fifty ended in another state."}, "notes": ["The hull is built from a list of measured and predicted phases of these elements, in the same method. Most of those were relaxed by a learned potential and then loosely by DFT, which in a few left the potential's cell as it was.", "In our tests the cohesive energies of 22 transition metals missed by 0.4 eV per atom on average, and a compound carries its elements' errors in proportion.", "A label such as Se1 counts that element's sites, in the structure's order.", "The formation energy is relative to antiferromagnetic δ-Mn (lower in r²SCAN+rVV10 than its usual form), ω-Ti (lower in r²SCAN+rVV10 than its usual form) and trigonal Se.", "Our list of phases has no other structure of this formula, so none was compared.", "r²SCAN+rVV10 can give a metal moments that are too large, or that the real one lacks, and can choose the wrong order."], "caution": "Some of these results are doubtful; see the notes after them.", "values": {"formation_energy_eV_per_atom": -0.874, "energy_above_hull_meV_per_atom": 17, "cohesive_energy_eV_per_atom": 3.99, "band_gap_eV": 0.0, "states_at_fermi_level_per_eV_per_atom": 0.1, "unenhanced_sommerfeld_coefficient_mJ_per_K2_per_mol_of_atoms": 0.23, "density_g_per_cm3": 5.32, "volume_Å3_per_atom": 21.91, "magnetic_order": "antiferromagnetic", "kind_of_order_is_decided_in_this_method": true, "net_moment_μB_per_formula_unit": 0.0, "dimensions_of_bonding": 2, "is_polar": false, "nearest_neighbours_Å": {"Mn–Se": 2.47, "Ti–Se": 2.55}, "neighbours": {"Mn": "6 Se (3 at 2.47 and 3 at 2.48 Å) [MnSe₆ octahedron, angles 88 to 94°]", "Ti": "6 Se at 2.55 Å [TiSe₆ octahedron]", "Se1": "2 Mn at 2.48 Å and 1 Ti at 2.55 Å", "Se2": "3 Mn at 2.47 Å", "Se3": "1 Mn at 2.48 Å and 2 Ti at 2.55 Å"}, "shortest_distances_of_other_pairs_Å": {"Mn–Ti": 3.48, "Mn–Mn": 3.54, "Ti–Ti": 3.54}, "lowest_mixture_of_other_formulas": [{"formula": "MnSe2", "space_group": "P-3m1", "share_of_atoms": 0.667, "formation_energy_eV_per_atom": -0.685, "structure_is_by_analogy": true}, {"formula": "TiSe2", "space_group": "P-3m1", "share_of_atoms": 0.333, "formation_energy_eV_per_atom": -1.304, "structure_is_from": "the Materials Project"}], "energy_above_that_mixture_meV_per_atom": 17}, "structure": {"cell": {"a": 15.709, "b": 3.538, "c": 7.42, "beta": 107.02}, "sites": [["Mn", "4i", 0.3351, 0, 0.6704], ["Ti", "2a", 0, 0, 0], ["Se", "4i", 0.1697, 0, 0.0986], ["Se", "4i", 0.1705, 0, 0.5658], ["Se", "4i", 0.5001, 0, 0.7528]], "relaxed_in": "r²SCAN+rVV10", "before_relaxation": {"source": "a calculated one from the Alexandria database", "space_group": "C2/m", "cell": {"a": 16.38, "b": 3.49, "c": 8.106, "beta": 113.32}, "sites": [["Mn", "4i", 0.3356, 0, 0.6721], ["Ti", "2a", 0, 0, 0], ["Se", "4i", 0.1697, 0, 0.1149], ["Se", "4i", 0.1713, 0, 0.5487], ["Se", "4i", 0.4991, 0, 0.7679]]}}, "notes_on_the_results": {"notes": ["A learned potential took the relaxation's first steps, and DFT finished it. Its relaxation looked for no distortion of lower symmetry, except any that an order of spins or orbitals brings. A separate calculation of its harmonic phonons, in the same method, gave an imaginary mode. That may mean that the crystal would distort at 0 K, but in a metal or a magnet it can also be only an error of that calculation. These values are for the structure as given.", "The states at the Fermi level are averaged over about 0.1 eV. Its bands overlap so little that this average may be what gives it most of them, so they and the Sommerfeld coefficient are only rough.", "Through its 6 Se, Mn shares edges with 4 Mn and 2 Ti. Through its 6 Se, Ti shares edges with 4 Mn and 2 Ti.", "The strongest bonds, judged by their lengths, form layers, and the shortest contact between those is Se–Se at 3.72 Å.", "The MnSe₂ in the mixture lies 50 meV per atom below a measured form, which is in space group Pa-3 (COD 1010097).", "It has no gap, as the valence and conduction bands overlap, by at least 0.03 eV.", "Its bands, in r²SCAN+rVV10, touch or overlap only slightly, and that functional can close a real gap."]}, "run_times": {"relaxation_and_ground_state": ["The learned potential PET-OMat, first guess at the structure, which DFT may not use (9 atoms): 7 s on 4 vCPUs (AMD EPYC).", "r²SCAN+rVV10 single point (9 atoms, 60 k-points, spin-polarised): 30 s on 4 vCPUs (AMD EPYC).", "r²SCAN+rVV10 single point, 25 runs (spin-polarised, light settings): from 9 s (9 atoms, 288 k-points) to 66 s (36 atoms, 96 k-points) on 16 vCPUs (AMD EPYC), summing to 9.4 min.", "r²SCAN+rVV10 relaxation, 6 runs (spin-polarised): from 20 s (9 atoms, 192 k-points, 5 steps) to 65 s (18 atoms, 270 k-points, 4 steps) on 16 vCPUs (AMD EPYC), summing to 3.5 min.", "r²SCAN+rVV10 single point with band energies, 3 runs (18 atoms, 270 k-points, spin-polarised): from 66 s (bands at 38 k-points) to 1.7 min (bands at 185 k-points) on 16 vCPUs (AMD EPYC), summing to 3.9 min.", "Together these used 4.5 vCPU-hours."]}}